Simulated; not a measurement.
{"formula": "PbMoO3(SeO3)", "space_group": "P-1", "property": "orbital make-up of the electronic states", "method": {"name": "r²SCAN, with Löwdin's projections of the states", "program": "our DFT code", "known_error": "In our tests on 61 crystals, our DFT code and VASP agreed within 0.05 eV on a centre and 1 point on a share nine times in ten, but another choice of orbitals often changes a share by 10 to 60% of itself, and typically moves a centre by 0.1 eV, or by 0.3 for an early metal's d and 0.7 for a metal's p."}, "notes": ["Our DFT code projects the states on free atoms' orbitals, made orthogonal by Löwdin's method, and our own script averages over energy, so counts and shares are approximate.", "A shell's centre is the mean energy of the middle 80% of its filled states, over all its element's atoms, and its marks are the means around their 10% and 90% points. Its count includes its share of the bonds, so a formally empty shell has one too.", "What a shell has below the lowest energy that is counted, as in the 2s bands of N, O and F, is left out, so its count can be short.", "Energies are from the valence-band top, and states are counted down to −12 eV, or −17 for Pb 6s. A shell may have gaps between its marks, so its centre is a mean and needn't be a level. Weight in a distant band can pull a mark far out, and the centre too.", "The shares of the highest filled and the lowest empty state are means over any states that are degenerate with them. Those within 0.3 eV can differ, since a flatter band nearby can outweigh that state.", "The rest of the states lies in shells that aren't named, such as most elements' outer s, or in no orbital, as between the atoms. Most metals' empty p shells aren't projected on, so their neighbours' counts and shares take in part of that weight.", "These states are calculated without spin–orbit coupling, which would split Pb 6p and Se 4p.", "The remaining notes are on the crystal's structure and ground state.", "The gap in r²SCAN is typically 20 to 30% too narrow, by our tests."], "values": {"filled_shells": {"Pb 6s": {"electrons_per_atom": 1.9, "centre_eV": -5.07, "lower_mark_eV": -7.4, "upper_mark_eV": -0.5}, "Pb 6p": {"electrons_per_atom": 0.8, "centre_eV": -3.57, "lower_mark_eV": -6.2, "upper_mark_eV": -1.4}, "Mo 4d": {"electrons_per_atom": 3.4, "centre_eV": -4.5, "lower_mark_eV": -6.2, "upper_mark_eV": -2.9}, "Se 4p": {"electrons_per_atom": 2.1, "centre_eV": -4.83, "lower_mark_eV": -6.7, "upper_mark_eV": -1.4}, "O 2p": {"electrons_per_atom": 4.8, "centre_eV": -2.9, "lower_mark_eV": -6.0, "upper_mark_eV": -0.9}}, "shares_within_0.3_eV_of_the_valence_band_top_percent": {"O 2p": 70, "Pb 6s": 15, "Se 4p": 4, "Pb 6p": 2, "Mo 4d": 1, "the rest": 7}, "shares_within_0.3_eV_of_the_conduction_band_bottom_percent": {"Mo 4d": 63, "O 2p": 27, "Pb 6p": 5, "Se 4p": 1, "the rest": 5}, "shares_of_the_highest_filled_state_percent": {"O 2p": 72, "Pb 6s": 11, "Se 4p": 6, "Pb 6p": 1, "the rest": 10}, "shares_of_the_lowest_empty_state_percent": {"Mo 4d": 65, "O 2p": 24, "Pb 6p": 7, "Se 4p": 1, "the rest": 4}}, "structure": {"cell": {"a": 6.907, "b": 7.248, "c": 10.938, "alpha": 99.59, "beta": 100.19, "gamma": 90.06}, "sites": [["Pb", "2i", 0.1565, 0.2069, 0.344], ["Pb", "2i", 0.2551, 0.3623, 0.0105], ["Mo", "2i", 0.3402, 0.058, 0.7043], ["Mo", "2i", 0.3357, 0.554, 0.6966], ["Se", "2i", 0.1132, 0.6908, 0.2825], ["Se", "2i", 0.2097, 0.8587, 0.9662], ["O", "2i", 0.0173, 0.1111, 0.692], ["O", "2i", 0.0246, 0.478, 0.6772], ["O", "2i", 0.0296, 0.1761, 0.1079], ["O", "2i", 0.0665, 0.6317, 0.1217], ["O", "2i", 0.2359, 0.7893, 0.676], ["O", "2i", 0.2932, 0.031, 0.8947], ["O", "2i", 0.3151, 0.6592, 0.9012], ["O", "2i", 0.3074, 0.0622, 0.5462], ["O", "2i", 0.3255, 0.4511, 0.5434], ["O", "2i", 0.3612, 0.3161, 0.7701], ["O", "2i", 0.4122, 0.3872, 0.2557], ["O", "2i", 0.415, -0.0015, 0.2595]], "relaxed_in": "r²SCAN", "starting_structure": "a measured one from the Crystallography Open Database"}, "ground_state": {"method": "r²SCAN", "program": "our DFT code", "energy_above_hull_meV_per_atom": 0, "magnetic_order": "none"}, "run_times": {"this_property": ["Our DFT code, r²SCAN single point with density of states (36 atoms, 48 k-points, 384-point k-mesh for the density of states): 2.9 min on 16 vCPUs (AMD EPYC)."]}}